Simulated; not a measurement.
{"formula": "Hf2CCl2", "space_group": "P-3m1", "property": "relaxed structure and formation energy", "method": {"name": "r²SCAN+rVV10", "program": "dft", "known_error": "On layered crystals in our tests, it missed measured formation enthalpies by 0.08 eV per atom and volumes by 1.9% on average. Its competing phases and elements may have used any of our builds. Put on one zero, their energies agreed within 0.13 meV per atom in nine of ten, but about one magnetic run in fifty ended in another state."}, "notes": ["The values with spin–orbit coupling rest on a further run, with no atom moved. All the others leave it out.", "The hull is built from a list of measured and predicted phases of these elements, in the same method. Most of those were relaxed by a learned potential and then loosely by DFT, which in a few left the potential's cell as it was.", "In our tests the cohesive energies of 22 transition metals missed by 0.4 eV per atom on average, and a compound carries its elements' errors in proportion.", "The states at the Fermi level are averaged over about 0.1 eV.", "The formation energy is relative to hcp Hf, graphite and Cl₂ molecules.", "Our list of phases has no other structure of this formula, so none was compared."], "structure": {"cell": {"a": 3.382, "c": 8.935}, "sites": [["Hf", "2d", "1/3", "2/3", 0.1301], ["C", "1a", 0, 0, 0], ["Cl", "2d", "1/3", "2/3", 0.6708]], "relaxed_in": "r²SCAN+rVV10", "before_relaxation": {"source": "a calculated one from the Alexandria database", "space_group": "P-3m1", "cell": {"a": 3.401, "c": 9.798}, "sites": [["Hf", "2d", "1/3", "2/3", 0.1193], ["C", "1a", 0, 0, 0], ["Cl", "2d", "1/3", "2/3", 0.6983]]}}, "values": {"formation_energy_eV_per_atom": -1.73, "energy_above_hull_meV_per_atom": 0, "cohesive_energy_eV_per_atom": 6.47, "band_gap_eV": 0.0, "states_at_fermi_level_per_eV_per_atom": 0.22, "unenhanced_sommerfeld_coefficient_mJ_per_K2_per_mol_of_atoms": 0.51, "density_g_per_cm3": 8.25, "volume_Å3_per_atom": 17.7, "magnetic_order": "none", "formation_energy_with_spin_orbit_eV_per_atom": -1.726, "band_gap_with_spin_orbit_eV": 0.0, "states_at_fermi_level_with_spin_orbit_per_eV_per_atom": 0.22, "dimensions_of_bonding": 2, "is_polar": false, "nearest_neighbours_Å": {"Hf–C": 2.27, "Hf–Cl": 2.64}, "neighbours": {"Hf": "3 C at 2.27 Å, 3 Cl at 2.64 Å and 3 Hf at 3.04 Å [HfC₃Cl₃ octahedron, angles 80 to 96°]", "C": "6 Hf at 2.27 Å", "Cl": "3 Hf at 2.64 Å"}, "lowest_mixture_of_other_formulas": [{"formula": "Hf6CCl14", "space_group": "Cmce", "share_of_atoms": 0.548, "formation_energy_eV_per_atom": -2.068, "structure_is_from": "the Materials Project"}, {"formula": "Hf6C5", "space_group": "C2/m", "share_of_atoms": 0.383, "formation_energy_eV_per_atom": -1.07, "structure_is_from": "Alexandria"}, {"formula": "HfCl", "space_group": "R-3m", "share_of_atoms": 0.07, "formation_energy_eV_per_atom": -1.532, "structure_is_by_analogy": true}], "energy_above_that_mixture_meV_per_atom": -81}, "notes_on_the_results": {"notes": ["DFT reaches this structure both by itself and after a learned potential has taken the relaxation's first steps. No distortion of lower symmetry was looked for, except any that an order of spins or orbitals brings, so the crystal may be unstable against one.", "Through its 3 C and 3 Cl, Hf shares edges with 9 Hf, and corners with 3 Hf (Hf–C–Hf 180°).", "The strongest bonds, judged by their lengths, form layers, and the shortest contact between those is Cl–Cl at 3.62 Å.", "No lower state came from starting with parallel or opposed spins.", "Its electrons could fill whole bands, but these overlap the next by at least 0.71 eV."]}, "run_times": {"relaxation_and_ground_state": ["The learned potential PET-MAD, first guess at the structure, which DFT may not use (5 atoms): 19 s on 4 vCPUs (Intel Xeon).", "r²SCAN+rVV10 single point, 9 runs: from 6 s (5 atoms, 144 k-points, spin-polarised) to 30 s (10 atoms, 216 k-points, spin-polarised, light settings) on 4 vCPUs (Intel Xeon), summing to 2.2 min.", "r²SCAN+rVV10 single point, 2 runs (10 atoms, 288 k-points, spin-polarised, light settings): 15 to 17 s each on 16 vCPUs (Intel Xeon).", "r²SCAN+rVV10 relaxation, 3 runs (5 atoms): from 7 s (192 k-points, 6 steps) to 24 s (484 k-points, 7 steps) on 4 vCPUs (Intel Xeon), summing to 48 s.", "r²SCAN+rVV10 relaxation (5 atoms, 1,125 k-points, 4 steps): 10 s on 16 vCPUs (Intel Xeon).", "r²SCAN+rVV10 single point with band energies (5 atoms, 576 k-points, bands at 316 k-points): 7 s on 16 vCPUs (Intel Xeon).", "r²SCAN+rVV10 single point with density of states (5 atoms, 243 k-points, 1,944-point k-mesh for the density of states): 9 s on 4 vCPUs (Intel Xeon).", "r²SCAN+rVV10+SOC single point with density of states (5 atoms, 243 k-points, 1,944-point k-mesh for the density of states): 22 s on 16 vCPUs (Intel Xeon).", "Together these used 33 vCPU-minutes."]}}